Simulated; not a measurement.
{"formula": "Sc2V2O7", "space_group": "P-1", "property": "lattice thermal conductivity", "of": {"temperature_K": 600}, "method": {"name": "the phonons' Boltzmann equation with three-phonon, four-phonon and isotope scattering but none by spins, and wave-like tunnelling between branches, on forces from r²SCAN+U", "program": "The DFT code, phono3py 4.13 and FourPhonon 1.3, with our own scripts for the force constants", "known_error": "Our test against measurement left out runs that failed such a check."}, "notes": ["The crystal is taken as perfectly ordered, and any mixing of its elements on one kind of site, as in a solid solution, would usually lower the conductivity, and greatly if their masses differ widely.", "The forces are those of the ferromagnetic state that was calculated, at 0 K. Heat that the spins carry is left out, and so is their scattering of phonons. That scattering would lower the lattice's part, above all where the spins are disordered. In our test at 300 K, MnF₂, MnO and MnTe, and NiO and Fe₂O₃ with a U, came out at 0.7 to 1.4 times their measured conductivities, but Cr₂O₃ at 3.4 times.", "An element's sites are numbered in the order in which the structure lists them.", "Wavevectors q are in the reciprocal axes of the conventional cell.", "The remaining notes are on the crystal's structure and ground state.", "The crystal's structure is within 0.1 Å of space group C2/m.", "r²SCAN+U can choose the wrong magnetic order, or give one to a crystal that really has none.", "A U can give moments to a compound with one d electron that really has none, as it does the metal SrVO₃, and VO₂, whose ions really pair.", "With a U, an order of the d orbitals can distort a crystal far more than it really does."], "caution": "Some of these results are doubtful; see the notes after them.", "values": {"conductivity_W_per_m_K": null}, "structure": {"cell": {"a": 5.447, "b": 7.076, "c": 7.827, "alpha": 86.2, "beta": 80.23, "gamma": 70.53}, "sites": [["Sc", "2i", 0.1848, 0.3424, 0.3426], ["Sc", "2i", 0.1885, 0.8442, 0.844], ["V", "2i", 0.2446, 0.8229, 0.4329], ["V", "2i", 0.2501, 0.3244, 0.9248], ["O", "2i", 0.0671, 0.0802, 0.3502], ["O", "2i", 0.0769, 0.5773, 0.8485], ["O", "2i", 0.0999, 0.6301, 0.4247], ["O", "2i", 0.1058, 0.1284, 0.9308], ["O", "2i", 0.44, 0.2981, 0.0982], ["O", "2i", 0.446, 0.8003, 0.5975], ["O", "2i", 0.4974, 0.7522, 0.2502]], "relaxed_in": "r²SCAN+U (U = 1 eV on V)", "starting_structure": "a calculated one from the Materials Project"}, "ground_state": {"method": "r²SCAN+U", "program": "dft", "energy_above_hull_meV_per_atom": 17, "magnetic_order": "ferromagnetic", "kind_of_order_is_decided_in_this_method": false}, "notes_on_the_results": {"notes": ["The conductivity isn't settled, since the fitted force constants miss the cubic forces by 31.7%, where the limit is 25%. That is a failure of the fit, which in a magnet or a metal can come of the electrons changing their state as the atoms move.", "The solution itself came to 3.55 W/(m K), as a mean over directions. That and the figures below may be far off, and count as no values. The force constants were fitted to the forces in 68 randomly displaced supercells, with Born charges found by perturbation theory with PBEsol+U, on the crystal as relaxed in that, with a U of 2.4 eV on V.", "By direction, the solution came to 3.32 W/(m K) along a, 3.45 along b and 3.59 along c, and its principal values are 3.13, 3.41 and 4.11. The lowest lies 27° from a.", "The heat capacity is 3.00 MJ/(m³ K). In displacements as large as classical thermal motion's, the cubic forces are 23% of the harmonic ones. The strongest bonds set that figure, which says little of a loosely held atom. Over all the modes, most of which carry little heat, the phonons' widths are on average 5.1% of their frequencies. Four-phonon collisions make 12% of the scattering of those that carry the heat.", "Half of the heat is carried by phonons below 77 cm⁻¹, and nine tenths below 384, in a spectrum that reaches 843. Half is carried by free paths of over 12 nm, in modes that hold 0.73% of the heat capacity. Half is carried by phonons that are faster than 3.6 km/s, and half by those that live longer than 3.5 ps. These medians follow whichever modes still carry the heat, so more scattering can raise them.", "By frequency, in steps of 100 cm⁻¹ from zero, the shares of the heat are 65, 15, 6, 4, 3 and 3%, with 4% above 600. By branch, counted from the lowest at each wavevector, the first 6 carry 27, 22, 19, 2, 2 and 1%, and the other 60 together 27%.", "These are the 8 modes with the largest shares of the heat on this mesh of 315 wavevectors, each with its number of equivalent wavevectors, its frequency, speed and lifetime, and their joint share: branch 3 at q = (0, 1/7, 0), ×2, 58 cm⁻¹, 7.9 km/s, 9.0 ps, 3.4%; branch 1 at q = (0, 1/7, 0), ×2, 27 cm⁻¹, 4.0 km/s, 30 ps, 2.9%; branch 2 at q = (0, 1/7, 0), ×2, 30 cm⁻¹, 4.2 km/s, 23 ps, 2.4%; branch 3 at q = (1/9, 0, 0), ×2, 59 cm⁻¹, 7.8 km/s, 5.8 ps, 2.1%; branch 3 at q = (1/9, 1/7, 0), ×2, 60 cm⁻¹, 7.0 km/s, 6.1 ps, 1.9%; branch 3 at q = (0, 0, 1/5), ×2, 67 cm⁻¹, 7.4 km/s, 4.3 ps, 1.9%; branch 1 at q = (0, 0, 1/5), ×2, 32 cm⁻¹, 4.0 km/s, 14 ps, 1.8%; branch 2 at q = (1/9, 0, 1/5), ×2, 41 cm⁻¹, 4.1 km/s, 14 ps, 1.6%. The modes nearest Γ also stand for the longer waves that the mesh misses, so their shares, and those of the lowest frequencies, depend on the mesh.", "It would be 10% higher without four-phonon scattering, the same with one isotope of each element, and the same by relaxation times, which treat every collision as resisting the flow. Tunnelling between modes gives 30% of it, or 1.1 W/(m K), which is left out of the shares of the heat above. Our own correction for the longest sound waves, which phono3py's mesh samples poorly, gives 11% of the conductivity. In grains of 100 nm, whose walls scatter every phonon, it is 3.08 W/(m K), or 87% as much. Of the heat in those grains, tunnelling aside, half is carried below 88 cm⁻¹ and nine tenths below 437, and the lowest three branches carry 60%. With the bulk crystal's tunnelling, the conductivity within such a grain is 2.96 W/(m K) along a, 2.88 along b and 3.17 along c. Tunnelling isn't calculated again for the mean values without four-phonon scattering, with one isotope of each element and in grains, but is held at 1.1 W/(m K).", "By the fitted force constants, the lowest optical mode at Γ is 105 cm⁻¹, with 69% of its kinetic energy on O (24% on O3 and 15% on O4) and 22% on V (15% on V1); and the lowest mode of the waves that double the cell, at q = (1/2, 0, 0), is 74 cm⁻¹, with 38% of its kinetic energy on Sc (29% on Sc1), 33% on O and 29% on V (22% on V1).", "At 600 K its phonons are strongly damped. Heat then also shifts their frequencies, which is left out, and can change the value by a third or more.", "A separate calculation of its harmonic spectrum, by frozen waves, found no imaginary mode at its own wavevectors.", "The remaining notes are on the crystal's structure and ground state.", "The crystal's relaxation began in space group C2/m with 11 atoms in the primitive cell, and didn't keep that symmetry.", "Learned potentials relaxed some other structures of this formula and put them higher, and DFT didn't calculate them, so one may still be lower."]}, "run_times": {"this_property": ["Drawing of randomly displaced supercells: 7 s on 4 vCPUs (AMD EPYC).", "r²SCAN+U single point, 72 runs (spin-polarised): from 1.9 min (132 atoms, 4 k-points) to 24 min (220 atoms, 4 k-points) on 16 vCPUs (AMD EPYC), summing to 7.5 h.", "r²SCAN+U single point, 2 runs (220 atoms, 12 k-points, spin-polarised): 11 to 14 min each on 32 vCPUs (AMD EPYC).", "PBEsol+U single point, 4 runs (spin-polarised): from 21 s (22 atoms, 160 k-points) to 64 s (44 atoms, 96 k-points) on 16 vCPUs (AMD EPYC), summing to 2.2 min.", "PBEsol+U search for the lowest filling of the orbitals (44 atoms, 8 k-points, spin-polarised, light settings): 2.6 min on 16 vCPUs (AMD EPYC).", "PBEsol+U relaxation, 2 runs (44 atoms, spin-polarised): 55 s (80 k-points, 2 steps) and 89 s (36 k-points, 9 steps) on 16 vCPUs (AMD EPYC).", "PBEsol+U single point with band energies, 2 runs (22 atoms, 160 k-points, spin-polarised): 29 s (bands at 60 k-points) and 47 s (bands at 247 k-points) on 16 vCPUs (AMD EPYC).", "PBEsol+U DFPT permittivity and Born charges with their ground state (22 atoms, 90 k-points, 384-point k-mesh for the field's response in a reduced basis, spin-polarised): 11 min on 32 vCPUs (AMD EPYC).", "phono3py and FourPhonon, phonon Boltzmann transport with three-phonon scattering and randomly sampled four-phonon processes, after a fit of force constants to given forces (22 atoms, 315 three-phonon q-points): 18 min on 16 vCPUs (AMD EPYC).", "Together these used 146 vCPU-hours."]}}